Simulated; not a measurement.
{"formula": "PbBi2S4", "space_group": "Pnma", "property": "the elastic constants, and the bulk, shear and Young's moduli", "method": {"name": "small strains, starting from the crystal as relaxed in revTPSS", "program": "VASP 6.6.1", "run_in": "revTPSS", "as_run": ["VASP strained the relaxed crystal, in revTPSS."], "in_general": "The cell is strained slightly along each independent direction, its atoms are relaxed, and the elastic constants are read from the stresses, in the ground state's own method and magnetic order. The moduli are Hill's means for a dense polycrystal at 0 K. They say how a perfect crystal gives at first, and nothing of when it yields or breaks. Our DFT code, VASP or ABINIT gives the forces and stresses, and our own scripts fit the constants to them. Outside our DFT code they also relax the atoms, and they correct VASP's stress for its cutoff."}, "notes": ["VASP strained the relaxed crystal, in revTPSS."], "structure": {"cell": {"a": 11.708, "b": 4.091, "c": 14.554}, "sites": [["Pb", "4c", 0.2518, 0.25, 0.1527], ["Bi", "4c", 0.0654, 0.25, 0.8914], ["Bi", "4c", 0.1051, 0.25, 0.4035], ["S", "4c", 0.0165, 0.25, 0.2142], ["S", "4c", 0.0535, 0.25, 0.5918], ["S", "4c", 0.2626, 0.25, 0.8007], ["S", "4c", 0.3335, 0.25, 0.5125]], "relaxed_in": "revTPSS", "starting_structure": "a measured one from the Crystallography Open Database"}, "values": {"bulk_modulus_in_GPa": 53, "shear_modulus_in_GPa": 27, "Young's_modulus_in_GPa": 69}, "notes_on_the_results": {"notes": ["Elastic constants in GPa (atoms relaxed under strains of about 1%, x along a and y in the plane of a and b): C₁₁ = 81.1, C₁₂ = 36.5, C₁₃ = 31.5, C₂₂ = 90.4, C₂₃ = 45.5, C₃₃ = 83.9, C₄₄ = 38.2, C₅₅ = 24.9, C₆₆ = 27.1.", "A polycrystal, by Hill's mean: bulk modulus 53.3 GPa, shear modulus 26.9 GPa, Young's modulus 69.2 GPa, Poisson's ratio 0.28."]}, "run_times": {"this_calculation": ["The learned potential PET-OMat, finite-difference Hessian to precondition DFT's relaxation, 7 runs (28 atoms): 11 to 14 s each on 4 vCPUs, summing to 82 s.", "VASP, revTPSS relaxation in a fixed cell for the elastic constants, 7 runs (28 atoms, 32 k-points): from 16 min (2 steps) to 31 min (4 steps) on 16 vCPUs, summing to 2.7 h.", "Together these used 43 vCPU-hours."]}}